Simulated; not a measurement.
{"formula": "CoHfBr6", "space_group": "P-31c", "property": "magnetic ground state among collinear orders", "method": {"name": "r²SCAN+U+rVV10 (U = 2.3 eV on Co)", "program": "dft", "known_error": "On oxides and halides with a U in our tests, it told rightly whether a magnet has a net moment or is an antiferromagnet in 158 of 184, missed measured ordered moments by 0.3 μB on average, and gave an order to 10 of 11 that really have none. Its competing phases and elements may have used any of our builds. Put on one zero, their energies agreed within 0.13 meV per atom in nine of ten, but about one magnetic run in fifty ended in another state."}, "notes": ["The moments are spins alone, and a site's is that within a sphere whose radius is about 0.4 of its atom's shortest bond.", "The values with spin–orbit coupling rest on a further run, with no atom moved and the spins started along c. All the others leave it out.", "In our tests on five chlorides and bromides, the gap in r²SCAN with a U was up to 1.5 eV too narrow."], "caution": "Some of these results are doubtful; see the notes after them.", "values": {"magnetic_order": "antiferromagnetic", "kind_of_order_is_decided_in_this_method": true, "net_moment_μB_per_formula_unit": 0.0, "site_moments_μB": {"Co": [2.67, -2.67], "Br": [0.03, -0.03]}, "with_spin_orbit": {"sizes_of_spin_moments_μB": {"Co": 2.67}}, "without_it_on_the_same_k_points": {"sizes_of_spin_moments_μB": {"Co": 2.67}}, "list_of_orders": [{"order": "the ground state's order (spins opposed in all of the Co–Co pairs at 6.20 Å and none at 6.54 Å)", "energy_meV_per_magnetic_atom": -1.3}, {"order": "spins opposed in none of the Co–Co pairs at 6.20 Å and 2/3 at 6.54 Å", "energy_meV_per_magnetic_atom": -0.9}, {"order": "spins opposed in half of the Co–Co pairs at 6.20 Å and 2/3 at 6.54 Å", "energy_meV_per_magnetic_atom": -0.7}, {"order": "spins opposed in half of the Co–Co pairs at 6.20 Å and none at 6.54 Å", "energy_meV_per_magnetic_atom": -0.6}, {"order": "parallel spins", "energy_meV_per_magnetic_atom": 0}]}, "structure": {"cell": {"a": 6.538, "c": 12.397}, "sites": [["Co", "2a", 0, 0, 0.25], ["Hf", "2c", "1/3", "2/3", 0.25], ["Br", "12i", 0.013, 0.3329, 0.1295]], "relaxed_in": "r²SCAN+U+rVV10 (U = 2.3 eV on Co)", "starting_structure": "a calculated one, made by putting other elements into a structure from the Materials Project or the Crystallography Open Database and relaxing it with the learned potential PET-OMat"}, "ground_state": {"method": "r²SCAN+U+rVV10", "program": "dft", "energy_above_hull_meV_per_atom": 0}, "notes_on_the_results": {"notes": ["By their coarse meshes of k-points, the list's energies can be several meV off.", "Spins are opposed in all of the Co–Co pairs at 6.20 Å and in none at 6.54 Å. The spins form alternating (001) layers, 6.2 Å apart. With its spins parallel, the net moment is 3.00 μB per formula unit, which counts the spin outside the spheres too.", "This is the lowest state found from 12 collinear starts. The list's distances and energies, per Co, are from rougher runs with fewer k-points, on the structure relaxed from parallel spins. With the full k-points, and relaxed only where that promised a gain, this state lies 1.3 meV per Co below parallel spins. Relaxing this order promised next to no gain, so its structure is the one to which the parallel start relaxed. The list leaves out further states, from −0.5 up.", "The electrons with a U may settle in several states, and this is the lowest that a search found in this cell."]}}